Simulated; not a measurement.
{"formula": "SbOF3", "space_group": "P-1", "property": "Bader charges", "method": {"name": "r²SCAN+rVV10, with Bader's analysis of the density", "program": "our DFT code", "known_error": "In our tests on over 100 crystals, our DFT code's and VASP's mean charges of an element differed by 0.01 e in the median, and by about 0.3 e at most, in perchlorates, where our DFT code's match a calculation with all the electrons."}, "notes": ["A Bader charge is not an oxidation state: in a salt it's usually smaller, and in an alloy it also counts how the atoms share the space.", "Our own script averages the atoms' charges, and gives any maximum of the density on a bond between two like atoms of a non-metal or metalloid to those atoms.", "The values leave out spin–orbit coupling.", "The remaining notes are on the crystal's structure and ground state.", "The gap of a halide in r²SCAN+rVV10 is typically 25 to 35% too narrow, by our tests."], "caution": "The crystal's structure or ground state is in some doubt; see the notes after the results.", "structure": {"cell": {"a": 5.428, "b": 7.787, "c": 8.277, "alpha": 95.45, "beta": 115.01, "gamma": 100.42}, "sites": [["Sb", "2i", 0.0284, 0.0281, 0.2103], ["Sb", "2i", 0.0877, 0.3159, 0.5736], ["O", "2i", -0.1288, 0.1097, 0.6031], ["O", "2i", -0.0315, 0.2312, 0.3215], ["F", "2i", -0.0641, 0.1413, -0.0159], ["F", "2i", 0.2336, 0.559, 0.5191], ["F", "2i", 0.184, 0.4475, 0.8003], ["F", "2i", 0.3437, 0.1038, 0.9062], ["F", "2i", 0.4011, 0.1292, 0.2699], ["F", "2i", 0.4458, 0.2766, 0.6463]], "relaxed_in": "r²SCAN+rVV10", "starting_structure": "a calculated one from the Materials Project"}, "values": {"mean_charges_e": {"Sb": 3.27, "O": -1.21, "F": -0.69}, "mean_basin_volumes_Å3": {"Sb": 8.8, "O": 15.4, "F": 15.0}}, "ground_state": {"method": "r²SCAN+rVV10", "program": "our DFT code", "energy_above_hull_meV_per_atom": 33, "magnetic_order": "none"}, "notes_on_the_results": {"notes": ["The basins leave out 9% of the cell, where the density is under 0.001 electrons per bohr³.", "The remaining notes are on the crystal's structure and ground state.", "The crystal's relaxation moved far from the starting structure.", "Another structure of this formula, one built by analogy with a form of IOF₃, in space group P2_12_12_1, whose strongest bonds, judged by their lengths, form a three-dimensional network, lies 27 meV per atom below the crystal."]}, "run_times": {"this_property": ["Our DFT code, r²SCAN+rVV10 single point with Bader charges (20 atoms, 140 k-points): 22 s on 16 vCPUs (AMD EPYC)."]}}